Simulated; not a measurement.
{"formula": "SrCo(PO4)2", "space_group": "P-1", "property": "refractive index and optical absorption", "method": {"name": "r²SCAN+U by independent particles, moved to HSE06's gap, without excitons, local fields, phonons or spin–orbit coupling", "program": "dft", "known_error": "We have no test on magnets, and in our tests on 54 other crystals with direct gaps over 1.2 eV, it missed the refractive index measured below the gap by 3% on average."}, "notes": ["HSE06 can hold up moments and open a false gap in a compound that is really a metal, as many with one d electron or a mixed valence are.", "The onsets share the error of HSE06's gap. In our tests on 44 magnetic insulators of 3d metals, HSE06 missed the measured gap, mostly an edge of absorption, by 0.7 eV on average, and was usually too wide.", "Coordinates of k are in the reciprocal axes of the conventional cell.", "The remaining notes are on the crystal's structure and ground state.", "In our tests on oxides, the gap in r²SCAN with a U missed measured ones by 0.5 eV on average, and was about as often too wide as too narrow.", "r²SCAN+U can choose the wrong magnetic order, or give one to a crystal that really has none."], "caution": "Some of these results are doubtful; see the notes after them.", "structure": {"cell": {"a": 5.95, "b": 6.933, "c": 8.757, "alpha": 109.56, "beta": 102.77, "gamma": 101.27}, "sites": [["Sr", "2i", 0.2341, 0.2192, 0.4391], ["Co", "2i", 0.1984, 0.821, 0.0413], ["P", "2i", 0.1047, 0.5872, 0.2746], ["P", "2i", 0.3489, 0.0332, 0.8031], ["O", "2i", 0.0682, 0.3984, 0.1009], ["O", "2i", 0.1078, 0.45, 0.663], ["O", "2i", 0.1386, 0.7968, 0.2388], ["O", "2i", 0.1518, 0.9406, 0.8721], ["O", "2i", 0.2228, 0.012, 0.6276], ["O", "2i", 0.3363, 0.5875, 0.3905], ["O", "2i", 0.4487, 0.083, 0.1948], ["O", "2i", 0.4876, 0.7396, 0.0674]], "relaxed_in": "r²SCAN+U (U = 2.3 eV on Co)", "starting_structure": "a calculated one from the Alexandria database"}, "values": {"refractive_index_at_long_wavelengths": 2.42, "electronic_permittivity": 5.88, "refractive_index_at_589_nm": 1.8, "refractive_index_at_589_nm_by_polarisation": {"at 51° from c": 1.39, "at 42° from c": 2.13, "at 32° from a": 1.89}, "birefringence_at_long_wavelengths": 1.171, "birefringence_at_589_nm": 0.744, "abbe_number": null, "onset_of_direct_absorption_at_1_per_μm_eV": 1.1, "onset_above_band_gap_eV": 0.13, "onset_of_direct_absorption_at_10_per_μm_eV": 1.1, "direct_absorption_at_589_nm_per_μm": 13, "efficiency_of_an_ideal_solar_cell_0.5_μm_thick_by_direct_absorption_percent": 27.6}, "ground_state": {"method": "r²SCAN+U", "program": "dft", "energy_above_hull_meV_per_atom": 161, "magnetic_order": "antiferromagnetic"}, "notes_on_the_results": {"notes": ["Those differ slightly, which adds to the error of any difference between the runs, and can by itself fail a check.", "Every transition is moved up by 0.55 eV, which makes the least direct gap 1.10 eV, as in HSE06. The band gap in HSE06 is 0.97 eV, and without phonons nothing is absorbed between the two.", "The transition across r²SCAN+U's least direct gap, at the zone-boundary point k = (0.5, −0.5, 0), is weak: its Kane energy 2|p|²/m is 0.07 eV, as a mean over polarisations. No transition at that point up to 3.0 eV higher has a mean Kane energy of 1 eV. But absorption is strong just above that gap, so the transition across the least direct gap doesn't describe the edge.", "The polarisations' onsets lie close together: their spread, from where one reaches 1 per μm to where all do, is 0.02 eV.", "Up to 8 eV, the mean ε₂, smoothed by 0.1 eV, has 7 peaks, of which the lowest in energy and the most prominent are 6.8 at 1.2 eV, 5.4 at 1.5 eV, 2.7 at 2.7 eV and 2.0 at 4.3 eV.", "Light of 589 nm lies above the direct gap, so the index there is the real part of a complex one, which we haven't tested and which can change fast with the wavelength. The mean index rises by 0.3634 from 656 to 486 nm, for an Abbe number of 2.2, which doesn't count, since the crystal absorbs at or near those wavelengths.", "Sunlight (AM1.5G) offers 50.0 mA/cm² above the band gap of 0.97 eV, of which a film 500 nm thick on a mirror, with no reflection at its front, absorbs 44.3 by direct transitions. With only the radiative loss of a perfect absorber with that gap, a film's efficiency would be 27.6%. That is as uncertain as the absorption near the edge.", "The shift exceeds the gap that it corrects, so the strength of the absorption near the edge is uncertain. Where that absorption is strong, the index is uncertain too, even at long wavelengths. In a magnet one shift for all transitions is crude, and those within an ion's own shell, which colour many such crystals, are missing."]}, "run_times": {"this_property": ["HSE06 single point with band energies, 2 runs (24 atoms, 36 k-points, bands at 6 k-points, spin-polarised): 84 s to 2.0 min each on 16 vCPUs (AMD EPYC).", "PBEsol+U single point, 4 runs (24 atoms, 12 k-points, spin-polarised): 13 to 24 s each on 4 vCPUs (AMD EPYC), summing to 79 s.", "PBEsol+U search for the lowest filling of the orbitals (24 atoms, 12 k-points, spin-polarised, light settings): 54 s on 4 vCPUs (AMD EPYC).", "PBEsol+U single point (24 atoms, 12 k-points, spin-polarised): 41 s on 4 vCPUs (AMD EPYC).", "r²SCAN+U single point with independent-particle optics (24 atoms, 140 k-points, 175 bands, k·p interpolation between the k-points, spin-polarised): 3.7 min on 16 vCPUs (AMD EPYC).", "r²SCAN+U single point with independent-particle optics (24 atoms, 140 k-points, 1 k-point for the optics, 51 empty bands, spin-polarised): 3.5 min on 16 vCPUs (AMD EPYC).", "Together these used 3.0 vCPU-hours."]}}